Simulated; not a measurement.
{"formula": "Zr2Co4Ga3", "space_group": "Cmce", "property": "magnetocrystalline anisotropy and orbital moments", "method": {"name": "r²SCAN with spin–orbit coupling, in the projected form, by second variation, summed by tetrahedra, without the spins' canting", "program": "dft", "known_error": "On 20 ferromagnetic metals in our tests, given their measured structures and orders, it had the measured easy direction for 16 and the anisotropy constant within a factor of two for 10, but another order can reverse its sign. r²SCAN has no unique form for spins that can tilt. On 60 random magnets with small cells, in the DFT code but with smearing, older PAW data and coarser k-meshes, the spin–orbit part in its multicollinear form, which we trust less, differed from the projected form's by a median of 21%, and had the other sign for 6."}, "notes": ["The anisotropy is for 0 K, and includes the dipolar energy. We haven't tested the orbital moments against measurements.", "The remaining notes are on the crystal's structure and ground state.", "r²SCAN puts the magnetic metals Cr, Fe and Co too low in energy beside many of their compounds, so one that has been made can seem unstable, most of all where that element is among its competing phases.", "r²SCAN can give a metal moments that are too large, or that the real one lacks, and can choose the wrong order."], "structure": {"cell": {"a": 5.016, "b": 14.369, "c": 7.115}, "sites": [["Zr", "8f", 0, 0.1045, 0.4147], ["Co", "8e", 0.25, 0.4298, 0.25], ["Co", "8f", 0, 0.1751, 0.0101], ["Ga", "4a", 0, 0, 0], ["Ga", "8e", 0.25, 0.2631, 0.25]], "relaxed_in": "r²SCAN", "starting_structure": "a calculated one from the Alexandria database"}, "values": {"anisotropy_constant_MJ_per_m3": 0.12, "anisotropy_energy_meV_per_magnetic_atom": 0.023, "easy_axis": "a", "hard_axis": "c", "direction_is_clear_of_the_k_point_error": true, "orbital_moments_μB": {"spins along a": {"Zr": -0.003, "Co1": 0.069, "Co2": 0.044}, "spins along b": {"Zr": -0.014, "Co1": 0.067, "Co2": 0.036}}}, "ground_state": {"method": "r²SCAN", "program": "dft", "energy_above_hull_meV_per_atom": 109, "magnetic_order": "antiferromagnetic"}, "notes_on_the_results": {"notes": ["In the calculated order, spins are parallel out to 2.70 Å, and opposed in all of the Co2–Co2 pairs at 3.31 Å and in all of the Co1–Co1 pairs at 4.09 Å. An element's sites are numbered as they come in the structure. The real crystal's pattern can be another.", "Spin–orbit coupling is added to the collinear state by second variation. In r²SCAN the spin moments within atomic spheres are Zr ±0.12, Co1 ±1.41, Co2 ±0.76 μB.", "The easiest direction is a. Spins along b cost 0.0234 meV per magnetic atom more, and along c, the hardest, 0.0815. The barrier between the first two is K = 0.117 MJ/m³, to within about 0.040 from the k-points and how they are summed.", "In meV per magnetic atom, the energy along b less that along a is made of +0.0165 from spin–orbit coupling in second variation with smearing, −0.0023 from removing the smearing and +0.0092 from the dipolar fields between the atoms (without a sample's shape). Half the change in each element's spin–orbit energy is Zr +0.0281, Co −0.0033, Ga −0.0102. That splits what two elements cause together equally between them, and would add up to the first part if second order were exact.", "Orbital moments are means over a site's atoms, projected on orthogonalised (Löwdin) atomic orbitals, in second variation, and positive where parallel to the atom's spin.", "The dipolar part is summed over the spin density of the run without spin–orbit coupling. It leaves out each atom's field on itself, taking an atom to be all the points that lie nearest to it. With touching spheres as the atoms, it would be +0.0087 meV per magnetic atom, in place of +0.0092.", "In its projected form, r²SCAN sees the spin density only along the direction that is being tested, so a tilt of the spins away from that direction has no exchange field. Symmetry lets the spins cant when they lie along some of these directions. The projected form leaves out the energy of that canting, which can exceed the whole anisotropy, and reverse its sign.", "The finest k-mesh has 4,374 points. The directions' energies are summed on it by tetrahedra, which have no smearing but converge more slowly with the k-mesh. The density, the spin and orbital moments and the elements' shares have a Gaussian smearing of 0.1 eV. The PAW data and the cutoff, of 561 eV, are the defaults of the DFT code."]}, "run_times": {"this_property": ["r²SCAN single point (18 atoms, 162 k-points, spin-polarised): 84 s on 8 vCPUs (Intel Xeon).", "NumPy and SciPy, dipolar sum over the spin density: 31 s on 8 vCPUs (Intel Xeon).", "r²SCAN single point with force-theorem magnetic anisotropy, continued from the converged state, 2 runs (18 atoms, 162 k-points, spin-polarised): 10 min (1,296-point k-mesh for the non-self-consistent bands) and 31 min (4,374-point k-mesh for the non-self-consistent bands) on 8 vCPUs (Intel Xeon).", "Together these used 5.8 vCPU-hours."]}}